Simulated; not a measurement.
{"material": "amorphous SiO₂/largely crystalline HfO₂ with an oxide layer of 50% Be and 50% La, at 3.6×10¹⁴ cations/cm²", "family": "thinner and thicker dipole layers between amorphous silica and largely crystalline hafnia", "design": {"dopant": "La", "codopant": "Be", "share": 50, "cations": 4}, "added_cations_1e14_per_cm2": {"Be": 1.81, "La": 1.81}, "method": "Learned potentials made this structure. NEP89 quenched the two films, and PET-MAD relaxed them, and then, with every mass set to 25 u, melted the middle of the stack at 5000 K, held it at 3200 K for 4.5 ps, cooled it to 1400 K in 9 ps and then to 100 K, and relaxed it. r²SCAN at 500 eV (PAW, Γ point, dipole correction) then relaxed it for up to 12 steps, towards 0.12 eV/Å. Atoms tagged 0 stayed where the potentials put them, and those tagged 2 moved as one body. The undoped stacks' and crystalline oxides' values were calculated beforehand in the DFT code, with the same PAW files. A threshold shift is the vacuum step of a blank, which is the same stack with a layer of HfO₂, less this stack's. The blank's layer has as many cations as this one. What HSE06 adds to the blank is taken from a blank with eight. No cell was tested for whether bonds still join the silica to the hafnia.", "check_against_measurements": "At this dose the method failed its check. With La, Al and Y, mean shifts from the blank were 0.165 V off, where predicting no shift gives 0.166, though the three came out in the measured order. From the stack with no layer, which wasn't the check's zero, they were 0.05 V off. The measured values were interpolated or scaled from other doses, and the other elements and quantities are unchecked at this one. No measured shift was compared for Be. Measured with La alone, in other stacks: −55 mV for each 10¹⁴/cm² (Suarez-Segovia et al., IEEE Electron Device Letters), and −0.35 V from a cap of unknown dose (Sato et al., VLSI Symposium 2008).", "limits": "There is no silicon channel, gate metal or fixed charge, and the layer was put at the interface by hand. The potentials have no explicit long-range electrostatics. PET-MAD's energies favour large dipoles more than r²SCAN's do, so it probably exaggerates differences between layers. The slab's free faces can set its gap. The melt's height is fixed by an assumed volume for each oxide, which the added thickness mostly repeats.", "note": "This is one small glass. Its step scatters from glass to glass by 0.6 to 1.2 V, depending on the layer, so only the mean of many is a prediction. A state's shares are as the DFT code divides it among the atoms, and another division would give other shares.", "zero_of_the_shifts": "The blank only adds HfO₂ to HfO₂, which should shift nothing, yet its vacuum step lies 0.21 ± 0.05 V from that of the stack with no layer, for an unknown cause. So the zero of these shifts is unsure by about that much, and those from the blank were mostly more negative than the measured ones.", "threshold_shift_of_all_cells_V": {"mean": -0.301, "standard_error": 0.077, "cells": 127, "mean_from_the_stack_with_no_layer": -0.089}, "r2SCAN": {"vacuum_step_hafnia_less_silica_eV": -1.586, "slab_gap_eV": 3.962, "highest_filled_state_shares": {"O": 0.95, "Si": 0.01, "Hf": 0.03, "Be": 0.0, "La": 0.0}, "lowest_empty_state_shares": {"O": 0.45, "Si": 0.0, "Hf": 0.51, "Be": 0.0, "La": 0.03}, "threshold_shift_V": 0.923, "largest_force_left_eV_per_angstrom": 0.109, "dopants": {"Be": {"effective_coordination_number": 2.92, "oxygen_bond_angstrom": 1.552, "share_of_its_oxygens_on_Si": 0.33, "share_of_its_oxygens_on_Hf": 0.83}, "La": {"effective_coordination_number": 6.13, "oxygen_bond_angstrom": 2.476, "share_of_its_oxygens_on_Si": 0.36, "share_of_its_oxygens_on_Hf": 0.93}}, "Si_O_Si_bridges": 43, "oxygens_on_one_Si": 10, "O_O_bonds": 0}, "structure_from_the_learned_potentials": {"cell_angstrom": [10.5, 10.5, 28.0], "elements": "O O O O O O O O O Si O O Si Si O Si Si Si O O O O O O O Si O O O O O Si O O O O O O O O O O Si Si Si O Si O O O Si O O O Si Si O O Si Si Si O Si O Si Si O O Si O Si Si O Hf O O Hf Hf Hf O O Hf Hf O O O O Hf O O O O Hf Hf Hf Hf Hf O O O O Hf Hf O O O Hf O Hf O O O Hf Hf O O Hf O O Hf O Hf O O O Hf Hf O O O O O O Hf O O O O O O O O O O O O Be Be La O O O La", "tags": "011011101101010001010010001001110010000111001101111111010001000001001111211122121221111211221111112221122222122211212222221212211111221222121111111111111", "positions_angstrom": [[2.528, 2.356, 8.032], [2.584, 6.177, 13.473], [9.754, 0.155, 10.964], [9.384, 2.866, 5.759], [0.692, 1.429, 12.9], [1.153, 0.345, 15.327], [7.05, 8.428, 13.303], [5.701, 1.542, 8.417], [4.526, 1.803, 10.807], [2.463, 8.496, 9.829], [9.777, 0.232, 6.028], [2.513, 7.711, 11.242], [1.121, 2.605, 8.806], [0.317, 1.513, 14.488], [4.651, 5.591, 5.489], [5.046, 5.304, 8.643], [5.757, 1.38, 6.804], [10.179, 9.515, 9.917], [10.267, 6.33, 7.844], [9.22, 1.26, 14.647], [6.161, 8.542, 8.146], [0.676, 4.146, 8.649], [0.339, 6.614, 12.238], [8.3, 8.687, 6.477], [2.06, 7.514, 8.63], [2.782, 2.344, 6.413], [1.194, 6.509, 16.271], [6.246, 7.569, 5.704], [6.214, 5.723, 7.612], [9.702, 8.064, 10.436], [1.307, 9.631, 9.851], [9.591, 6.641, 11.186], [2.756, 3.814, 5.725], [6.211, 10.37, 6.33], [7.068, 2.233, 10.408], [10.495, 1.789, 7.964], [9.468, 9.701, 8.483], [2.093, 6.323, 6.32], [4.251, 1.66, 6.191], [3.929, 9.075, 9.494], [0.791, 2.224, 10.387], [6.126, 8.684, 10.832], [6.706, 8.83, 6.65], [8.045, 3.649, 6.345], [1.783, 7.294, 12.62], [3.716, 3.793, 12.268], [3.29, 5.213, 6.308], [6.529, 5.824, 13.944], [8.895, 2.27, 12.075], [4.926, 6.639, 9.576], [4.433, 2.369, 12.344], [5.408, 3.997, 9.5], [7.06, 0.236, 12.206], [8.246, 6.495, 12.037], [1.117, 7.121, 7.358], [7.317, 1.813, 11.942], [1.428, 1.684, 5.764], [7.371, 4.934, 5.517], [9.78, 4.975, 8.611], [10.297, 1.574, 11.539], [6.162, 5.963, 6.006], [6.855, 2.518, 6.369], [9.676, 9.382, 6.912], [8.59, 4.231, 7.785], [10.389, 1.69, 6.332], [5.326, 8.228, 9.502], [3.717, 4.89, 7.838], [0.492, 8.458, 6.667], [6.174, 9.375, 12.313], [9.446, 5.419, 10.127], [5.613, 2.416, 9.748], [7.603, 6.927, 13.442], [3.65, 9.079, 22.511], [3.046, 3.368, 18.554], [4.477, 2.31, 17.814], [9.266, 2.318, 17.66], [1.901, 2.678, 22.081], [1.901, 7.927, 22.078], [0.401, 3.836, 16.891], [7.152, 6.638, 22.447], [3.634, 0.205, 16.247], [3.65, 5.263, 20.98], [5.401, 7.926, 22.079], [2.389, 4.418, 17.005], [3.39, 7.152, 17.725], [6.086, 2.523, 12.823], [7.116, 3.368, 15.714], [0.154, 0.013, 20.98], [1.307, 8.914, 17.279], [9.707, 7.79, 18.149], [0.148, 3.829, 22.504], [5.399, 9.393, 20.691], [1.826, 0.284, 17.572], [5.201, 0.229, 17.91], [5.364, 6.683, 18.272], [8.084, 1.6, 16.198], [7.217, 5.409, 15.748], [7.454, 7.056, 17.204], [0.152, 6.639, 22.447], [3.652, 1.389, 22.453], [1.901, 4.142, 20.689], [3.307, 9.792, 14.37], [3.265, 6.23, 15.721], [8.903, 9.397, 20.687], [1.903, 1.416, 20.499], [8.904, 6.668, 20.493], [8.901, 2.676, 22.074], [0.152, 9.08, 22.505], [8.842, 5.98, 18.381], [7.148, 3.827, 22.5], [5.397, 1.414, 20.493], [7.152, 1.387, 22.444], [7.975, 8.978, 17.933], [1.466, 7.142, 18.183], [5.401, 6.665, 20.495], [7.196, 0.156, 18.807], [5.399, 2.677, 22.074], [8.9, 4.146, 20.686], [8.906, 1.417, 20.491], [0.15, 5.262, 20.979], [1.903, 6.664, 20.495], [7.151, 0.011, 20.978], [1.424, 2.306, 17.838], [3.651, 3.83, 22.506], [0.042, 0.261, 18.852], [7.15, 5.262, 20.978], [3.651, 0.012, 20.984], [0.29, 5.317, 18.765], [3.799, 1.442, 13.545], [5.794, 8.713, 17.97], [3.904, 5.102, 18.978], [3.397, 10.478, 18.826], [1.904, 9.391, 20.687], [8.902, 7.929, 22.075], [6.249, 0.832, 16.286], [3.65, 6.637, 22.45], [0.151, 1.388, 22.45], [5.398, 4.144, 20.684], [3.798, 4.546, 14.751], [7.151, 9.078, 22.504], [7.003, 5.364, 18.915], [0.588, 2.981, 15.152], [8.656, 9.903, 16.431], [5.303, 5.701, 16.515], [3.732, 8.064, 15.149], [9.121, 4.934, 16.695], [9.484, 1.387, 18.913], [3.356, 4.799, 13.31], [4.764, 2.613, 15.432], [1.604, 8.641, 13.568], [4.716, 9.546, 12.979], [8.646, 6.854, 14.708], [10.368, 8.431, 15.388]]}, "structure_after_r2SCAN": {"cell_angstrom": [10.5, 10.5, 28.0], "elements": "O O O O O O O O O Si O O Si Si O Si Si Si O O O O O O O Si O O O O O Si O O O O O O O O O O Si Si Si O Si O O O Si O O O Si Si O O Si Si Si O Si O Si Si O O Si O Si Si O Hf O O Hf Hf Hf O O Hf Hf O O O O Hf O O O O Hf Hf Hf Hf Hf O O O O Hf Hf O O O Hf O Hf O O O Hf Hf O O Hf O O Hf O Hf O O O Hf Hf O O O O O O Hf O O O O O O O O O O O O Be Be La O O O La", "tags": "011011101101010001010010001001110010000111001101111111010001000001001111211122121221111211221111112221122222122211212222221212211111221222121111111111111", "positions_angstrom": [[2.528, 2.356, 8.032], [2.812, 6.216, 13.379], [9.858, 0.12, 10.978], [9.384, 2.866, 5.759], [0.872, 1.412, 12.83], [1.475, 0.381, 15.241], [7.07, 8.48, 13.308], [5.701, 1.542, 8.417], [4.647, 1.776, 10.81], [2.508, 8.556, 9.761], [9.777, 0.232, 6.028], [2.58, 7.805, 11.187], [1.121, 2.605, 8.806], [0.621, 1.555, 14.429], [4.651, 5.591, 5.489], [5.046, 5.304, 8.643], [5.757, 1.38, 6.804], [10.284, 9.542, 9.864], [10.267, 6.33, 7.844], [9.534, 1.342, 14.666], [6.161, 8.542, 8.146], [0.676, 4.146, 8.649], [0.498, 6.589, 12.22], [8.3, 8.687, 6.477], [2.06, 7.514, 8.63], [2.782, 2.344, 6.413], [1.573, 6.511, 16.214], [6.246, 7.569, 5.704], [6.214, 5.723, 7.612], [9.976, 8.045, 10.359], [1.4, 9.738, 9.716], [9.759, 6.664, 11.151], [2.756, 3.814, 5.725], [6.211, 10.37, 6.33], [7.17, 2.276, 10.354], [10.495, 1.789, 7.964], [9.468, 9.701, 8.483], [2.093, 6.323, 6.32], [4.251, 1.66, 6.191], [3.981, 9.105, 9.436], [0.843, 2.221, 10.375], [6.194, 8.663, 10.799], [6.706, 8.83, 6.65], [8.045, 3.649, 6.345], [1.936, 7.307, 12.571], [3.836, 3.818, 12.169], [3.29, 5.213, 6.308], [6.826, 5.827, 13.9], [9.003, 2.256, 12.063], [4.925, 6.639, 9.576], [4.545, 2.401, 12.314], [5.439, 4.001, 9.493], [7.17, 0.249, 12.116], [8.397, 6.703, 11.975], [1.117, 7.121, 7.358], [7.424, 1.831, 11.882], [1.428, 1.684, 5.764], [7.371, 4.934, 5.517], [9.78, 4.975, 8.611], [10.394, 1.55, 11.53], [6.162, 5.963, 6.006], [6.855, 2.518, 6.369], [9.676, 9.382, 6.912], [8.59, 4.231, 7.785], [10.389, 1.69, 6.332], [5.349, 8.222, 9.498], [3.717, 4.89, 7.838], [0.492, 8.458, 6.667], [6.26, 9.408, 12.246], [9.502, 5.418, 10.141], [5.688, 2.428, 9.735], [7.778, 7.041, 13.407], [4.056, 9.136, 22.405], [3.434, 3.419, 18.455], [4.864, 2.359, 17.74], [9.662, 2.411, 17.6], [2.307, 2.735, 21.975], [2.308, 7.984, 21.973], [0.812, 3.904, 16.771], [7.559, 6.695, 22.342], [3.956, 0.253, 16.174], [4.056, 5.32, 20.875], [5.807, 7.983, 21.974], [2.836, 4.423, 16.858], [3.784, 7.193, 17.614], [6.212, 2.546, 12.787], [7.47, 3.409, 15.68], [0.56, 0.07, 20.874], [1.706, 8.96, 17.208], [10.085, 7.822, 18.015], [0.555, 3.885, 22.399], [5.806, 9.45, 20.586], [2.21, 0.335, 17.482], [5.56, 0.262, 17.79], [5.745, 6.715, 18.173], [8.404, 1.65, 16.208], [7.574, 5.446, 15.676], [7.813, 7.084, 17.144], [0.558, 6.696, 22.341], [4.058, 1.445, 22.348], [2.308, 4.199, 20.583], [3.49, 9.857, 14.314], [3.641, 6.276, 15.6], [9.309, 9.454, 20.582], [2.309, 1.473, 20.393], [9.31, 6.725, 20.387], [9.307, 2.733, 21.968], [0.558, 9.137, 22.399], [9.242, 6.008, 18.27], [7.554, 3.884, 22.394], [5.804, 1.471, 20.387], [7.558, 1.444, 22.338], [8.337, 9.008, 17.885], [1.875, 7.192, 18.091], [5.807, 6.722, 20.39], [7.581, 0.238, 18.681], [5.805, 2.734, 21.968], [9.306, 4.202, 20.58], [9.313, 1.474, 20.386], [0.556, 5.319, 20.873], [2.31, 6.721, 20.39], [7.557, 0.068, 20.872], [1.814, 2.365, 17.737], [4.057, 3.886, 22.401], [0.432, 0.324, 18.756], [7.556, 5.319, 20.873], [4.057, 0.068, 20.879], [0.697, 5.345, 18.663], [3.933, 1.52, 13.553], [6.174, 8.759, 17.892], [4.302, 5.153, 18.875], [3.778, 10.525, 18.737], [2.31, 9.448, 20.581], [9.308, 7.986, 21.97], [6.57, 0.877, 16.165], [4.057, 6.694, 22.345], [0.557, 1.444, 22.345], [5.805, 4.2, 20.579], [4.204, 4.645, 14.582], [7.558, 9.135, 22.398], [7.407, 5.385, 18.814], [0.974, 3.022, 15.041], [8.976, 9.926, 16.375], [5.669, 5.726, 16.429], [4.012, 8.131, 15.036], [9.528, 5.005, 16.562], [9.901, 1.472, 18.827], [3.602, 4.864, 13.199], [5.099, 2.685, 15.349], [1.778, 8.637, 13.546], [4.791, 9.652, 12.843], [8.872, 7.012, 14.628], [10.659, 8.439, 15.365]]}, "run_times": ["melt and quench of 2 cells with the learned potential PET-MAD, 64 runs (153 atoms): 1,815 to 4,744 s each on 4 vCPUs (AMD EPYC, Intel Xeon).", "r²SCAN relaxation, 127 runs (153 atoms): 96 to 649 s each on 16 vCPUs (AMD EPYC, Intel Xeon).", "HSE06 single point, 4 runs (153 atoms): 370 to 755 s each on 16 vCPUs (AMD EPYC, Intel Xeon)."]}